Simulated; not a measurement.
{"formula": "Sc5P2", "space_group": "P-1", "property": "electric field gradients and quadrupole couplings", "method": {"name": "r²SCAN", "program": "dft", "known_error": "In our tests on 74 crystals, none a known magnet or with a U, 83 quadrupole couplings lay typically 10% from the measured ones, but small ones can be far off, and in four salts with nearly degenerate d orbitals Fe's Mössbauer splittings were mostly 1.6 to 3 times too large."}, "notes": ["The gradients are for atoms at rest. Vzz is the tensor's principal value of largest size. A coupling is the size of eQVzz/h, for the isotope's tabulated quadrupole moment Q (Stone, IAEA, INDC(NDS)-0833, 2021). A site's number counts its element's sites in the structure's order.", "The gradients are those of the magnetic state, whose order, uneven filling of the orbitals or slight distortion can give a site a gradient or an asymmetry that the structure's symmetry forbids. Where it makes a site's atoms differ, the largest is given. An NQR line leaves out the hyperfine field of that order, which would split it."], "caution": "Some of these results are doubtful; see the notes after them.", "structure": {"cell": {"a": 5.873, "b": 6.8, "c": 7.624, "alpha": 83.08, "beta": 70.83, "gamma": 89.85}, "sites": [["Sc", "2i", 0.0054, 0.4414, 0.2986], ["Sc", "2i", 0.1803, 0.1761, 0.9509], ["Sc", "2i", 0.1822, 0.9005, 0.3255], ["Sc", "2i", 0.3714, 0.6994, 0.9434], ["Sc", "2i", 0.3922, 0.2503, 0.4933], ["P", "2i", 0.1999, 0.9099, 0.6984], ["P", "2i", 0.4533, 0.586, 0.2658]], "relaxed_in": "r²SCAN", "starting_structure": "a calculated one from the Alexandria database"}, "values": {"sites": {"Sc1": {"Vzz_1e21_V_per_m2": -3.61, "asymmetry": 0.56, "Vzz_axis": "at 14° to its shortest bond (to P)", "isotope": "45Sc", "quadrupole_coupling_size_MHz": 19.2, "highest_NQR_line_MHz": 3.98}, "Sc2": {"Vzz_1e21_V_per_m2": 1.18, "asymmetry": 0.59, "Vzz_axis": "at 75° to its shortest bond (to P)", "isotope": "45Sc", "quadrupole_coupling_size_MHz": 6.26, "highest_NQR_line_MHz": 1.29}, "Sc3": {"Vzz_1e21_V_per_m2": -1.84, "asymmetry": 0.5, "Vzz_axis": "towards a neighbouring P", "isotope": "45Sc", "quadrupole_coupling_size_MHz": 9.76, "highest_NQR_line_MHz": 2.04}, "Sc4": {"Vzz_1e21_V_per_m2": 2.38, "asymmetry": 0.55, "Vzz_axis": "at 70° to its shortest bond (to P)", "isotope": "45Sc", "quadrupole_coupling_size_MHz": 12.7, "highest_NQR_line_MHz": 2.63}, "Sc5": {"Vzz_1e21_V_per_m2": 1.79, "asymmetry": 0.88, "Vzz_axis": "at 76° to its shortest bond (to P)", "isotope": "45Sc", "quadrupole_coupling_size_MHz": 9.51, "highest_NQR_line_MHz": 1.87}, "P1": {"Vzz_1e21_V_per_m2": -2.18, "asymmetry": 0.51}, "P2": {"Vzz_1e21_V_per_m2": 2.32, "asymmetry": 0.84}}}, "ground_state": {"method": "r²SCAN", "program": "dft", "energy_above_hull_meV_per_atom": 25, "magnetic_order": "antiferromagnetic"}, "notes_on_the_results": {"notes": ["At P1 and P2, a coarser mesh of k-points may change the gradient by up to a quarter, or by 0.04 × 10²¹ V/m² where it is small.", "Where the asymmetry is near 1, Vzz's sign and axis say little.", "The remaining notes are on the crystal's structure and ground state.", "The crystal's relaxation began in space group C2/c with 14 atoms in the primitive cell, and didn't keep that symmetry.", "DFT often gives a metal weak moments that the real one lacks, so this one's may not be real."]}, "run_times": {"this_property": ["r²SCAN single point with electric field gradients, 2 runs (28 atoms, spin-polarised): 1.9 min (96 k-points) and 4.1 min (210 k-points) on 16 vCPUs (AMD EPYC)."]}}